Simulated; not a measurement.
{"formula": "Ba8Bi4H2O", "space_group": "I4/mmm", "property": "dielectric response", "method": {"name": "r²SCAN perturbation theory for the field, and r²SCAN+rVV10 finite displacements for the vibrations, at 0 K", "program": "dft", "known_error": "In our tests against measurements, in r²SCAN, electronic permittivities of main-group and closed-shell compounds were typically 4% too high (65 crystals), but no tested crystal was molecular or hydrogen-bonded."}, "notes": ["In our tests on crystals that have gaps under 1.5 eV and no Pb or Bi, the electronic permittivity was up to 40% off.", "The indices and the reflectance, at normal incidence, hold well below the gap and above the vibrations, and the polarisability is by Clausius and Mossotti's relation. A single permittivity is a mean over directions, and the single index and the reflectance follow from the mean electronic permittivity. The principal indices are listed lowest first, and the birefringence is their spread.", "Tensors have x along a and y in the plane of a and b, and a Born tensor is that of the atom at its site's listed position, with a row for each direction of the field. An element's sites are numbered in the structure's order.", "The listed frequencies are harmonic, at Γ and transverse, with each degenerate set given once, and a negative one is imaginary. Stability away from Γ wasn't calculated.", "The remaining notes are on the crystal's structure and ground state.", "The ground state's two gaps alone don't show whether spin–orbit coupling has inverted the bands.", "Without spin–orbit coupling, the gap in r²SCAN+rVV10 of a compound of Pb, Bi or Po can be far wider than the real one, as it is in PbTe and Bi₂Te₃.", "With spin–orbit coupling a gap in r²SCAN+rVV10 is usually too narrow, unless the bands are inverted, so it needn't be nearer the real one than the gap without."], "caution": "Some of these results are doubtful; see the notes after them.", "values": {"static_permittivity": null, "electronic_permittivity": 8.91, "ionic_permittivity": null, "refractive_index": 2.98, "principal_refractive_indices": [2.911, 3.021, 3.021], "birefringence": 0.11, "reflectance_below_the_gap": 0.248, "electronic_polarisability_Å3_per_formula_unit": 90.3, "static_permittivity_tensor": null, "electronic_permittivity_tensor": [[9.13, 0, 0], [0, 9.13, 0], [0, 0, 8.47]], "born_charges_e": [{"site": "Ba1", "mean": 2.57, "tensor": [[2.7, 0, 0], [0, 2.71, 0], [0, 0, 2.29]]}, {"site": "Ba2", "mean": 2.06, "tensor": [[2.15, 0, 0], [0, 2.15, 0], [0, 0, 1.89]]}, {"site": "Ba3", "mean": 2.59, "tensor": [[2.63, 0, 0], [0, 2.63, 0], [0, 0, 2.53]]}, {"site": "Ba4", "mean": 2.53, "tensor": [[2.61, 0, 0], [0, 2.61, 0], [0, 0, 2.38]]}, {"site": "Bi1", "mean": -3.22, "tensor": [[-3.24, 0, 0], [0, -3.24, 0], [0, 0, -3.17]]}, {"site": "Bi2", "mean": -3.53, "tensor": [[-3.57, 0, 0], [0, -3.57, 0], [0, 0, -3.45]]}, {"site": "O", "mean": -3.23, "tensor": [[-3.58, 0, 0], [0, -3.58, 0], [0, 0, -2.54]]}, {"site": "H", "mean": -1.39, "tensor": [[-1.49, 0, 0], [0, -1.49, 0], [0, 0, -1.19]]}], "infrared_active_frequencies_cm-1": [-84, 22, 52, 56, 62, 67, 71, 82, 87, 105, 117, 148, 215, 683, 851], "permittivity_that_each_adds": null, "other_optical_frequencies_cm-1": [33, 46, 53, 54, 55, 63, 74, 78, 84, 99, 111, 700, 834], "highest_polar_longitudinal_frequency_cm-1": 870}, "structure": {"cell": {"a": 5.225, "c": 38.235}, "sites": [["Ba", "4c", 0, 0.5, 0], ["Ba", "4d", 0, 0.5, 0.25], ["Ba", "4e", 0, 0, 0.084], ["Ba", "4e", 0, 0, 0.3403], ["Bi", "4e", 0, 0, 0.1795], ["Bi", "4e", 0, 0, 0.4328], ["O", "2a", 0, 0, 0], ["H", "4e", 0, 0, 0.271]], "relaxed_in": "r²SCAN+rVV10", "starting_structure": "a calculated one from the Materials Project"}, "ground_state": {"method": "r²SCAN+rVV10", "program": "dft", "energy_above_hull_meV_per_atom": 6, "magnetic_order": "none"}, "notes_on_the_results": {"notes": ["The least direct gap is only 0.83 eV in r²SCAN+rVV10, whose gaps are usually too narrow, and spin–orbit coupling is left out, so the electronic permittivity and the figures that follow from it may be far off.", "The static permittivity is too unsure to count as a result. A vibration at Γ is imaginary, at 84i cm⁻¹, so in r²SCAN+rVV10 the crystal would distort, unless zero-point motion or heat holds it. The ions' response holds only at a minimum. Moving the atoms along the vibration at 84i cm⁻¹ would lower the space group to I4mm. From the electrons and the real vibrations alone, the static permittivity would be 22.5 in the plane of a and b and 14.2 along c, with a mean of 19.7. That leaves out a polar vibration that came out imaginary or at zero, so a real crystal's value may be far higher for a field along that vibration's dipole.", "The lowest optical vibration's kinetic energy is 63% O and 36% Ba, and the highest one's 100% H.", "By site, the lowest vibration's kinetic energy is 63% O, 25% Ba3 and 10% Ba1.", "Spin–orbit coupling more than halves the gap in r²SCAN+rVV10, so these values, which leave it out, may be far off.", "The structure's symmetry forbids piezoelectricity."]}, "run_times": {"this_property": ["r²SCAN+rVV10 finite-difference Γ-point phonons with their ground state (15 atoms, 49 k-points): 1.9 min on 16 vCPUs (AMD EPYC).", "r²SCAN DFPT permittivity and Born charges with their ground state (15 atoms, 49 k-points, 200-point k-mesh for the density and further k-points of its own for the field's response): 87 s on 16 vCPUs (AMD EPYC).", "Together these used 53 vCPU-minutes."]}}